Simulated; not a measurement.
{"formula": "Cu10ZnAl6", "space_group": "P-31m", "property": "Bader charges", "method": {"name": "r²SCAN, with Bader's analysis of the density", "program": "our DFT code", "known_error": "In our tests on over 100 crystals, our DFT code's and VASP's mean charges of an element differed by 0.01 e in the median, and by about 0.3 e at most, in perchlorates, where our DFT code's match a calculation with all the electrons."}, "notes": ["Sites are numbered by element in the order of the structure's list, and are given only where an element's atoms differ by 0.05 e or more.", "A Bader charge is not an oxidation state: in a salt it's usually smaller, and in an alloy it also counts how the atoms share the space.", "Our own script averages the atoms' charges, and gives any maximum of the density on a bond between two like atoms of a non-metal or metalloid to those atoms.", "Electrons between the atoms, as in an electride, count as an atom's unless the density has a maximum there."], "structure": {"cell": {"a": 7.102, "c": 5.042}, "sites": [["Cu", "2c", "1/3", "2/3", 0], ["Cu", "2d", "1/3", "2/3", 0.5], ["Cu", "6k", 0.3052, 0, 0.3344], ["Zn", "1a", 0, 0, 0], ["Al", "6k", 0.351, 0, 0.8199]], "relaxed_in": "r²SCAN", "starting_structure": "a calculated one from the Alexandria database"}, "values": {"mean_charges_e": {"Cu": -0.85, "Zn": -0.54, "Al": 1.51}, "charges_of_unlike_sites_e": {"Cu1": -1.42, "Cu2": -0.17, "Cu3": -0.89}, "mean_basin_volumes_Å3": {"Cu": 15.7, "Zn": 16.6, "Al": 7.8}}, "ground_state": {"method": "r²SCAN", "program": "our DFT code", "energy_above_hull_meV_per_atom": 73, "magnetic_order": "none"}, "run_times": {"this_property": ["Our DFT code, r²SCAN single point with Bader charges (17 atoms, 490 k-points): 14 s on 16 vCPUs (AMD EPYC)."]}}